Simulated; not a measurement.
{"formula": "LiCa2FeN2", "space_group": "P4_2/mnm", "property": "band gap", "method": {"name": "HSE06, without phonons or spin–orbit coupling", "program": "dft", "known_error": "In our tests on 44 magnetic insulators of 3d metals, HSE06 missed the measured gap, mostly an edge of absorption, by 0.7 eV on average, and was usually too wide."}, "notes": ["Whether the gap is direct is judged in the zone of the magnetic cell, which is twice as large as the crystal's primitive cell and folds its bands.", "HSE06 can open a false gap in a magnetic chalcogenide, pnictide or intermetallic compound of V, Cr, Fe, Co or Ni that is really a metal, or make a real gap far too wide: in one of our tests three times the measured one.", "The remaining notes are on the crystal's structure and ground state.", "r²SCAN can choose the wrong magnetic order, or give one to a crystal that really has none.", "r²SCAN puts the magnetic metals Cr, Fe and Co too low in energy beside many of their compounds, so this crystal's energy above the hull may be too high."], "values": {"band_gap_eV": 1.75, "gap_type": "indirect", "least_direct_gap_eV": 1.96}, "structure": {"cell": {"a": 5.314, "c": 6.671}, "sites": [["Li", "2a", 0, 0, 0], ["Ca", "4d", 0, 0.5, 0.25], ["Fe", "2b", 0, 0, 0.5], ["N", "4f", 0.258, 0.258, 0]], "relaxed_in": "r²SCAN", "starting_structure": "a calculated one from the Materials Project"}, "ground_state": {"method": "r²SCAN", "program": "dft", "energy_above_hull_meV_per_atom": 1, "band_gap_eV": 1.06, "magnetic_order": "antiferromagnetic"}, "run_times": {"this_property": ["HSE06 single point with band energies (24 atoms, 16 k-points, bands at 4 k-points, spin-polarised): 58 s on 16 vCPUs (AMD EPYC)."]}}